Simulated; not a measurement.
{"formula": "LaScHfIr2", "space_group": "I-4m2", "property": "Bader charges", "method": {"name": "r²SCAN, with Bader's analysis of the density", "program": "our DFT code", "known_error": "In our tests on over 100 crystals, our DFT code's and VASP's mean charges of an element differed by 0.01 e in the median, and by about 0.3 e at most, in perchlorates, where our DFT code's match a calculation with all the electrons."}, "notes": ["A Bader charge is not an oxidation state: in a salt it's usually smaller, and in an alloy it also counts how the atoms share the space.", "Our own script averages the atoms' charges, and gives any maximum of the density on a bond between two like atoms of a non-metal or metalloid to those atoms.", "Electrons between the atoms, as in an electride, count as an atom's unless the density has a maximum there.", "The values leave out spin–orbit coupling."], "values": {"mean_charges_e": {"La": 1.51, "Sc": 1.47, "Hf": 1.37, "Ir": -2.18}, "mean_basin_volumes_Å3": {"La": 22.9, "Sc": 11.1, "Hf": 16.0, "Ir": 30.6}}, "structure": {"cell": {"a": 4.393, "c": 11.513}, "sites": [["La", "2a", 0, 0, 0], ["Sc", "2c", 0, 0.5, 0.25], ["Hf", "2d", 0, 0.5, 0.75], ["Ir", "4e", 0, 0, 0.3847]], "relaxed_in": "r²SCAN", "starting_structure": "a calculated one from the Alexandria database"}, "ground_state": {"method": "r²SCAN", "program": "our DFT code", "energy_above_hull_meV_per_atom": 46, "magnetic_order": "none"}, "run_times": {"this_property": ["Our DFT code, r²SCAN single point with Bader charges (5 atoms, 864 k-points): 28 s on 4 vCPUs (AMD EPYC)."]}}